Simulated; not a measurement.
{"formula": "Ca2Ag4Ga3Al", "space_group": "P-4m2", "property": "plasma frequency and Fermi velocity", "method": {"name": "r²SCAN", "program": "The DFT code and BoltzTraP2 26.3.1", "known_error": "In our tests on 28 metals, its plasma frequencies missed the measured ones by 13% in the median and were mostly too high, most of all in the magnets Fe and FeSn, at 1.7 and 2.6 times the measured."}, "notes": ["BoltzTraP2 interpolated the bands from 1632 irreducible k-points. The sums over the Fermi surface are at 300 K, without spin–orbit coupling. The plasma frequency is Drude's, unscreened. All electrons are taken to have one mean free path λ, which isn't calculated. Correlations that make electrons heavier are left out."], "values": {"plasma_frequency_eV": 6.26, "rms_fermi_velocity_1e5_m_per_s": 8.18, "resistivity_times_mean_free_path_1e-16_ohm_m2": 10.5, "lowest_plasma_frequency_eV": 5.7, "highest_plasma_frequency_eV": 6.53, "resistivity_times_mean_free_path_along_best_axis_1e-16_ohm_m2": 9.47, "resistivity_times_mean_free_path_along_worst_axis_1e-16_ohm_m2": 13.7}, "structure": {"cell": {"a": 4.254, "c": 11.288}, "sites": [["Ca", "2g", 0, 0.5, 0.249], ["Ag", "1a", 0, 0, 0], ["Ag", "1b", 0.5, 0.5, 0], ["Ag", "2g", 0, 0.5, 0.6372], ["Ga", "1c", 0.5, 0.5, 0.5], ["Ga", "2g", 0, 0.5, 0.8629], ["Al", "1d", 0, 0, 0.5]], "relaxed_in": "r²SCAN", "starting_structure": "a calculated one from the Alexandria database"}, "ground_state": {"method": "r²SCAN", "program": "dft", "energy_above_hull_meV_per_atom": 72, "magnetic_order": "none"}, "notes_on_the_results": {"notes": ["The plasma frequency is 6.53 eV in the ab plane and 5.70 along c, with a root mean square of 6.26. On their own k-mesh, these sums have 0.46 states per eV and atom at the Fermi level.", "The resistivity times λ is 9.47 × 10⁻¹⁶ Ω m² in the ab plane and 13.7 along c, with a harmonic mean of 10.5."]}, "run_times": {"this_property": ["r²SCAN single point with band energies (10 atoms, 256 k-points, bands at 50 k-points): 37 s on 4 vCPUs (AMD EPYC).", "r²SCAN single point with band energies, 9 runs (10 atoms, 256 k-points): from 15 s (bands at 252 k-points) to 35 s (bands at 320 k-points) on 16 vCPUs (AMD EPYC), summing to 4.1 min.", "BoltzTraP2, band interpolation and Boltzmann transport, 5 runs (10 atoms, 9 bands): from 8 s (105 irreducible k-points) to 28 s (1,632 irreducible k-points) on 4 vCPUs (AMD EPYC), summing to 71 s.", "Together these used 73 vCPU-minutes."]}}